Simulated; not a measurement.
{"formula": "CaSnGeO5", "space_group": "C2/c", "property": "orbital make-up of the electronic states", "method": {"name": "r²SCAN, with Löwdin's projections of the states", "program": "our DFT code", "known_error": "In our tests on 61 crystals, our DFT code and VASP agreed within 0.05 eV on a centre and 1 point on a share nine times in ten, but another choice of orbitals often changes a share by 10 to 60% of itself, and typically moves a centre by 0.1 eV, or by 0.3 for an early metal's d and 0.7 for a metal's p."}, "notes": ["Our DFT code projects the states on free atoms' orbitals, made orthogonal by Löwdin's method, and our own script averages over energy, so counts and shares are approximate.", "A shell's centre is the mean energy of the middle 80% of its filled states, over all its element's atoms, and its marks are the means around their 10% and 90% points. Its count includes its share of the bonds, so a formally empty shell has one too.", "What a shell has below the lowest energy that is counted, as in the 2s bands of N, O and F, is left out, so its count can be short.", "Energies are from the valence-band top, and states are counted down to −12 eV, or −17 for Sn 5s and Ge 4s. A shell may have gaps between its marks, so its centre is a mean and needn't be a level. Weight in a distant band can pull a mark far out, and the centre too.", "The shares of the highest filled and the lowest empty state are means over any states that are degenerate with them. Those within 0.3 eV can differ, since a flatter band nearby can outweigh that state.", "The empty d shell of Ca is projected on for the shares, and not for the counts.", "The d shell of Ca is wide enough to take in part of the neighbours' states, so its weight in the filled states can be too high.", "These states are calculated without spin–orbit coupling, which would split Sn 5p.", "The remaining notes are on the crystal's structure and ground state.", "The gap in r²SCAN is typically 20 to 30% too narrow, by our tests."], "caution": "Some of these results are doubtful; see the notes after them.", "structure": {"cell": {"a": 6.788, "b": 9.097, "c": 7.264, "beta": 113.49}, "sites": [["Ca", "4e", 0, 0.3324, 0.25], ["Sn", "4a", 0, 0, 0], ["Ge", "4e", 0, 0.6807, 0.25], ["O", "4e", 0, 0.085, 0.25], ["O", "8f", 0.1132, 0.2098, 0.6179], ["O", "8f", 0.1796, 0.4417, 0.9232]], "relaxed_in": "r²SCAN", "starting_structure": "a calculated one from the Alexandria database"}, "values": {"filled_shells": {"Sn 5s": {"electrons_per_atom": 0.6, "centre_eV": -6.45, "lower_mark_eV": -8.9, "upper_mark_eV": -3.8}, "Sn 5p": {"electrons_per_atom": 0.9, "centre_eV": -3.78, "lower_mark_eV": -5.9, "upper_mark_eV": -1.9}, "Ge 4s": {"electrons_per_atom": 0.5, "centre_eV": -6.93, "lower_mark_eV": -7.8, "upper_mark_eV": -4.9}, "Ge 4p": {"electrons_per_atom": 1.0, "centre_eV": -3.83, "lower_mark_eV": -5.2, "upper_mark_eV": -2.2}, "O 2p": {"electrons_per_atom": 5.1, "centre_eV": -2.09, "lower_mark_eV": -5.2, "upper_mark_eV": -0.6}}, "shares_within_0.3_eV_of_the_valence_band_top_percent": {"O 2p": 97, "Ca 3d": 1, "the rest": 2}, "shares_within_0.3_eV_of_the_conduction_band_bottom_percent": {"Sn 5s": 22, "O 2p": 16, "Ge 4s": 12, "the rest": 49}, "shares_of_the_highest_filled_state_percent": {"O 2p": 98, "the rest": 2}, "shares_of_the_lowest_empty_state_percent": {"Sn 5s": 22, "O 2p": 13, "Ge 4s": 12, "the rest": 52}}, "ground_state": {"method": "r²SCAN", "program": "our DFT code", "energy_above_hull_meV_per_atom": 0, "magnetic_order": "none"}, "notes_on_the_results": {"notes": ["The rest of the states lies in shells that aren't named, such as most elements' outer s, or in no orbital, as between the atoms. At the conduction-band bottom it is so large that the named shells are a poor description. Most metals' empty p shells aren't projected on, so their neighbours' counts and shares take in part of that weight."]}, "run_times": {"this_property": ["Our DFT code, r²SCAN single point with density of states, 2 runs (16 atoms, 100 k-points, 1,089-point k-mesh for the density of states): 26 to 36 s each on 16 vCPUs (AMD EPYC).", "Of these, the runs added for the analysis of the shells (methods run: r²SCAN) used 9.6 vCPU-minutes.", "Of these, the runs added for the analysis of the band edges (methods run: r²SCAN) used 6.9 vCPU-minutes.", "A calculation may also rest on runs that weren't added for it."]}}